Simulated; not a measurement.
{"formula": "SrGeO3", "space_group": "Pm-3m", "property": "effective masses", "method": {"name": "r²SCAN without spin–orbit coupling or phonons, as the bare bands' conductivity masses, averaged over each edge's carriers at 300 K", "program": "The DFT code and BoltzTraP2 26.3.1"}, "notes": ["The distance to the next band is the least at one k-point, among the states within 0.1 eV of the edge.", "The remaining notes are on the crystal's structure and ground state.", "The measured crystal that matches it was made under high pressure, and may be only metastable at normal pressure.", "A real form can lie above another if it is made at high pressure or temperature. DFT can also misrank two forms, as r²SCAN puts rutile above anatase, and hcp Co above bcc."], "caution": "Some of these results are doubtful; see the notes after them.", "structure": {"cell": {"a": 3.803}, "sites": [["Sr", "1a", 0, 0, 0], ["Ge", "1b", 0.5, 0.5, 0.5], ["O", "3c", 0, 0.5, 0.5]], "relaxed_in": "r²SCAN", "starting_structure": "a calculated one from the Open Quantum Materials Database"}, "values": {"electron_mass_mₑ": 0.19, "electron_density_of_states_mass_mₑ": 0.18, "effective_density_of_conduction_states_at_300_K_per_cm3": 2e+18, "conduction_bottom_at": "Γ", "distance_to_the_next_conduction_band_eV": "over 5", "hole_mass_mₑ": 1.7, "hole_density_of_states_mass_mₑ": 4.8, "effective_density_of_valence_states_at_300_K_per_cm3": 2.6e+20, "valence_top_at": "R", "distance_to_the_next_valence_band_eV": 0.0}, "ground_state": {"method": "r²SCAN", "program": "dft", "energy_above_hull_meV_per_atom": 84, "magnetic_order": "none"}, "notes_on_the_results": {"notes": ["Electrons, whose edge lies at Γ: 0.19 mₑ in all directions. Their density-of-states mass, with all bands and valleys, is 0.18 mₑ. At the edge's own wavevector, the next band lies 5.33 eV higher. Among the states within 0.1 eV of the edge, that vertical distance falls to about 5.27 eV.", "Three bands meet at the valence top, to within 5 meV.", "The gap of these bands, 0.95 eV, is well under HSE06's with spin–orbit coupling, 2.01, so a light band's mass is probably too light.", "The remaining notes are on the crystal's structure and ground state.", "The crystal's relaxation began in space group Pnma with 20 atoms in the primitive cell, and ended within 0.03 Å of the higher symmetry of space group Pm-3m.", "The crystal lies 84 meV per atom above another structure of this formula, a measured one (COD 1530475) in space group P-1.", "At its size, the gap in r²SCAN is typically 20 to 40% too narrow, by our tests, and can be under half the real one."], "on_the_method": {"known_error": "These bands' gap is far from HSE06's, which our tests don't cover, and a light band's mass can then be off by a factor of two or more."}}, "run_times": {"this_property": ["r²SCAN single point with band energies, 6 runs (5 atoms, 500 k-points): from 6 s (bands at 56 k-points) to 13 s (bands at 170 k-points) on 4 vCPUs (Intel Xeon), summing to 50 s.", "BoltzTraP2, band interpolation and Boltzmann transport (5 atoms, 4 bands, 278 irreducible k-points): 54 s on 4 vCPUs (AMD EPYC).", "Together these used 6.9 vCPU-minutes."]}}